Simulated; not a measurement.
{"material": "amorphous Nb₀.₉Ti₀.₁O₂.₄₅ on SiGe", "family": "amorphous insulators on silicon, germanium and other cubic channels", "design": {"channel": "SiGe", "host": "Nb", "guest": "Ti", "share": 0.1, "nitrogen": 0}, "what": "one cell of amorphous Nb₀.₉Ti₀.₁O₂.₄₅", "formula": "Nb26Ti3O71", "method": "Quenched from the melt with the learned potential PET-MAD, which also gave the vibrations, and relaxed with its cell in r²SCAN (our DFT code). The gap with vibrations is from one snapshot, so its difference from the gap at rest is noisy. A gap is at Γ. It passes over one filled level for every 20 anions, and up to as many empty ones that are spread over fewer than ten atoms. The number of empty levels that are passed over is 0 in r²SCAN, 0 in HSE06, and in dielectric-dependent PBE0 0 at rest and 2 in the snapshot. So those four gaps may not all end on the same level. With no empty level passed over in each, and the same filled ones, the gaps would be 3.46, 4.47, 5.22 and 4.70 eV. Our DFT code is version 0.2.0, and VASP is version 6.6.1, in our patched build r10. PET-MAD gives forces in two ways, as the gradient of its energy and by a quicker direct prediction, which needn't agree with it. This cell was quenched with the gradient, and the glasses in the method's own check against measurements with the direct forces. The optical permittivity is from r²SCAN in VASP.", "check_against_measurements": {"summary": "This method failed its check, against internal photoemission from one group on 12 channels and photoemission from seven groups on silicon. Between channels, a change in the insulator's conduction edge over the channel's valence edge was 0.68 eV off (root mean square), where 0.5 was allowed and predicting no change gives 0.70. A change of insulator was 0.69 eV off for electrons, against 0.64, and 0.87 for holes, against 0.92. Without silica, both were about twice as far off as predicting no change. Against internal photoemission, the conduction edges of insulators other than silica lay 0.5 eV too low on silicon, on average, and 0.5 eV too high on germanium. Barriers for holes were 0.7 eV too high on average, and Al₂O₃'s and HfO₂'s on silicon 0.9 to 2.3 eV too high. Nine of the alloy channels weren't compared, SiGe among them. The channel's gap, which the barrier for electrons subtracts, is unchecked, as are the density, the permittivity and the bonds.", "properties": {}}, "caveats": ["By our own rule, a cell is partly crystallised if its cations' strongest Bragg peak is over half a perfect crystal's. Glassy ones have 0.15 to 0.4 of it, and some lie between.", "The hybrid's gaps of these glasses can miss those of real films by about 2 eV either way. Silica's is 9.9 eV against a measured 8.9 (Afanas'ev and Stesmans, 2000)."], "quench_ps": 13.8, "partly_crystallised": false, "density_g_cm3": 3.634, "optical_permittivity_zz": 4.029, "gap_ev": {"r2scan": 3.458, "hse06": 4.474, "dielectric_dependent_pbe0": 5.218, "dielectric_dependent_pbe0_with_vibrations": 5.017}, "cations": {"Nb": {"anions_around": 5.308, "median_bond_angstrom": 1.928}, "Ti": {"anions_around": 5.0, "median_bond_angstrom": 1.895}}, "largest_force_left_ev_angstrom": 0.04, "structure_from_learned_potential": {"lattice_angstrom": [[11.93, 0.0, 0.0], [0.0, 11.93, 0.0], [0.0, 0.0, 11.93]], "sites_fractional": [["O", 0.5247, 0.8442, 0.2537], ["Ti", 0.4939, 0.9132, 0.4076], ["O", 0.086, 0.162, 0.368], ["O", 0.3237, 0.1808, 0.7398], ["Nb", 0.6663, 0.8535, 0.877], ["O", 0.7908, 0.9054, 0.3249], ["O", 0.7887, 0.6741, 0.4201], ["Nb", 0.2742, 0.7155, 0.3237], ["O", 0.4205, 0.6123, 0.6501], ["O", 0.0528, 0.434, 0.5858], ["Nb", 0.8383, 0.9593, 0.1792], ["O", 0.6917, 0.9202, 0.7331], ["O", 0.9762, 0.995, 0.2606], ["O", 0.7143, 0.6571, 0.174], ["O", 0.05, 0.4031, 0.9289], ["Nb", 0.1937, 0.1941, 0.2499], ["Nb", 0.0725, 0.4201, 0.7355], ["Nb", 0.0274, 0.8048, 0.5817], ["O", 0.8257, 0.4821, 0.5359], ["Nb", 0.2956, 0.9159, 0.57], ["O", 0.7999, 0.7941, 0.8983], ["O", 0.5778, 0.737, 0.7965], ["O", 0.9888, 0.4234, 0.3852], ["Nb", 0.7012, 0.4037, 0.4631], ["O", 0.7811, 0.09, 0.1228], ["O", 0.6212, 0.2739, 0.4126], ["O", 0.3809, 0.6018, 0.3997], ["O", 0.1193, 0.255, 0.1219], ["O", 0.2182, 0.9921, 0.6847], ["O", 0.4448, 0.3822, 0.6371], ["O", 0.7633, 0.195, 0.8091], ["O", 0.312, 0.6991, 0.1768], ["Nb", 0.4771, 0.2176, 0.3669], ["O", 0.1489, 0.183, 0.8934], ["O", 0.8435, 0.8416, 0.5733], ["O", 0.1712, 0.249, 0.5645], ["O", 0.54, 0.2842, 0.2082], ["O", 0.1984, 0.0406, 0.2281], ["O", 0.1825, 0.5892, 0.3425], ["O", 0.71, 0.4331, 0.1076], ["Nb", 0.0555, 0.3032, 0.4655], ["Nb", 0.7522, 0.1362, 0.956], ["Nb", 0.4282, 0.5033, 0.5342], ["O", 0.9607, 0.2998, 0.7467], ["O", 0.0285, 0.7345, 0.9432], ["O", 0.3459, 0.2129, 0.261], ["O", 0.1831, 0.342, 0.3407], ["O", 0.2254, 0.999, 0.4588], ["Nb", 0.2893, 0.4601, 0.3354], ["Nb", 0.3684, 0.5769, 0.065], ["O", 0.5524, 0.8221, 0.9972], ["O", 0.1521, 0.8246, 0.3138], ["O", 0.4605, 0.4418, 0.0231], ["O", 0.1826, 0.7887, 0.5743], ["O", 0.8401, 0.0748, 0.6292], ["O", 0.9192, 0.5475, 0.056], ["O", 0.9412, 0.9186, 0.0577], ["Nb", 0.5949, 0.7736, 0.1388], ["Nb", 0.5789, 0.3537, 0.0826], ["O", 0.9085, 0.1979, 0.9841], ["O", 0.9277, 0.6006, 0.2721], ["O", 0.3155, 0.4734, 0.1821], ["Nb", 0.9119, 0.5603, 0.4303], ["O", 0.4408, 0.9646, 0.5498], ["O", 0.9958, 0.6624, 0.5194], ["O", 0.8826, 0.9971, 0.8452], ["O", 0.0198, 0.9216, 0.4805], ["Nb", 0.3136, 0.2854, 0.628], ["O", 0.636, 0.2373, 0.9907], ["O", 0.6706, 0.0086, 0.9363], ["O", 0.3929, 0.2124, 0.4995], ["O", 0.1188, 0.96, 0.8964], ["O", 0.9282, 0.244, 0.524], ["O", 0.2207, 0.3837, 0.7396], ["Ti", 0.8363, 0.9417, 0.6987], ["O", 0.5074, 0.0636, 0.3568], ["O", 0.2817, 0.4452, 0.5186], ["Nb", 0.2421, 0.0591, 0.8282], ["O", 0.4292, 0.3951, 0.3784], ["Nb", 0.1041, 0.9707, 0.3462], ["O", 0.3601, 0.824, 0.4176], ["O", 0.9845, 0.8495, 0.7294], ["O", 0.7699, 0.4582, 0.3259], ["O", 0.358, 0.8242, 0.7231], ["O", 0.3726, 0.6395, 0.9131], ["Nb", 0.8373, 0.2281, 0.6689], ["Nb", 0.0495, 0.2581, 0.9805], ["Ti", 0.759, 0.8167, 0.4449], ["Nb", 0.8139, 0.5441, 0.1796], ["O", 0.5027, 0.6365, 0.1152], ["Nb", 0.05, 0.5818, 0.9618], ["O", 0.1888, 0.5731, 0.0219], ["O", 0.0513, 0.5654, 0.7977], ["O", 0.6106, 0.8427, 0.4673], ["O", 0.725, 0.3084, 0.6028], ["O", 0.354, 0.0121, 0.9038], ["Nb", 0.4283, 0.7043, 0.7773], ["O", 0.5907, 0.5029, 0.4963], ["Nb", 0.9838, 0.8893, 0.9101], ["O", 0.7297, 0.8601, 0.1178]]}, "structure_after_r2scan": {"lattice_angstrom": [[11.954, 0.329, 0.185], [0.329, 12.001, 0.273], [0.185, 0.273, 11.788]], "sites_fractional": [["O", 0.5158, 0.8373, 0.257], ["Ti", 0.4909, 0.9112, 0.4062], ["O", 0.0832, 0.1684, 0.3598], ["O", 0.3186, 0.1727, 0.7344], ["Nb", 0.6456, 0.8743, 0.8649], ["O", 0.8032, 0.897, 0.3391], ["O", 0.7937, 0.6739, 0.4497], ["Nb", 0.2772, 0.72, 0.3236], ["O", 0.4398, 0.5996, 0.6492], ["O", 0.0382, 0.4559, 0.5702], ["Nb", 0.8415, 0.9481, 0.1866], ["O", 0.6775, 0.963, 0.7295], ["O", 0.9739, 0.0061, 0.255], ["O", 0.7128, 0.6487, 0.1797], ["O", 0.0475, 0.4019, 0.9169], ["Nb", 0.2044, 0.1983, 0.2444], ["Nb", 0.0675, 0.4279, 0.7228], ["Nb", 0.0213, 0.8092, 0.588], ["O", 0.8204, 0.4724, 0.5322], ["Nb", 0.286, 0.915, 0.5656], ["O", 0.7861, 0.8184, 0.8646], ["O", 0.5685, 0.7625, 0.7808], ["O", 0.9935, 0.4253, 0.3741], ["Nb", 0.7042, 0.3846, 0.4595], ["O", 0.7823, 0.0802, 0.1252], ["O", 0.6196, 0.2601, 0.4215], ["O", 0.3835, 0.6032, 0.3978], ["O", 0.1251, 0.2638, 0.1186], ["O", 0.2083, 0.9908, 0.6857], ["O", 0.4426, 0.3692, 0.631], ["O", 0.772, 0.1984, 0.8127], ["O", 0.3109, 0.7041, 0.1737], ["Nb", 0.4825, 0.2157, 0.3624], ["O", 0.1516, 0.1725, 0.8982], ["O", 0.8363, 0.8482, 0.5946], ["O", 0.1622, 0.2597, 0.5654], ["O", 0.5524, 0.288, 0.2129], ["O", 0.2035, 0.0469, 0.2256], ["O", 0.184, 0.5975, 0.3475], ["O", 0.7158, 0.4388, 0.1004], ["Nb", 0.0533, 0.2998, 0.4552], ["Nb", 0.7618, 0.1266, 0.9591], ["Nb", 0.4314, 0.4975, 0.5298], ["O", 0.9619, 0.3077, 0.7383], ["O", 0.0189, 0.7273, 0.9384], ["O", 0.3557, 0.2125, 0.2501], ["O", 0.1926, 0.3392, 0.3405], ["O", 0.212, 0.0051, 0.457], ["Nb", 0.2858, 0.4618, 0.3388], ["Nb", 0.3788, 0.5817, 0.0647], ["O", 0.5557, 0.8254, 0.9998], ["O", 0.1543, 0.8338, 0.3116], ["O", 0.4692, 0.4467, 0.0214], ["O", 0.1754, 0.7919, 0.5721], ["O", 0.8685, 0.0751, 0.6453], ["O", 0.9306, 0.5374, 0.0683], ["O", 0.9428, 0.8932, 0.0703], ["Nb", 0.5977, 0.7715, 0.1435], ["Nb", 0.5926, 0.3582, 0.0817], ["O", 0.9142, 0.1992, 0.9914], ["O", 0.9111, 0.5981, 0.2905], ["O", 0.3177, 0.4819, 0.1836], ["Nb", 0.9227, 0.5562, 0.4536], ["O", 0.4292, 0.9636, 0.5459], ["O", 0.9919, 0.6708, 0.5346], ["O", 0.8802, 0.0051, 0.8694], ["O", 0.0094, 0.9222, 0.4759], ["Nb", 0.3103, 0.2829, 0.6226], ["O", 0.6502, 0.2413, 0.994], ["O", 0.6641, 0.0157, 0.9429], ["O", 0.3844, 0.21, 0.4925], ["O", 0.1234, 0.9509, 0.906], ["O", 0.9209, 0.2507, 0.5146], ["O", 0.215, 0.3847, 0.7321], ["Ti", 0.8295, 0.9459, 0.7166], ["O", 0.5128, 0.061, 0.3538], ["O", 0.2812, 0.45, 0.5186], ["Nb", 0.2433, 0.0486, 0.8257], ["O", 0.4293, 0.3942, 0.3758], ["Nb", 0.0989, 0.9781, 0.3427], ["O", 0.3558, 0.826, 0.4189], ["O", 0.9852, 0.86, 0.7399], ["O", 0.7691, 0.4278, 0.3167], ["O", 0.343, 0.8102, 0.7078], ["O", 0.3784, 0.6467, 0.9096], ["Nb", 0.8461, 0.2291, 0.6715], ["Nb", 0.0513, 0.2574, 0.9797], ["Ti", 0.7594, 0.8154, 0.4642], ["Nb", 0.8182, 0.5343, 0.1899], ["O", 0.5063, 0.6362, 0.1152], ["Nb", 0.0508, 0.5736, 0.9576], ["O", 0.1885, 0.5667, 0.0107], ["O", 0.0471, 0.5682, 0.7875], ["O", 0.6077, 0.84, 0.4719], ["O", 0.7213, 0.3003, 0.608], ["O", 0.3613, 0.9877, 0.8861], ["Nb", 0.432, 0.7015, 0.7662], ["O", 0.5912, 0.4895, 0.4821], ["Nb", 0.9896, 0.8871, 0.915], ["O", 0.7248, 0.859, 0.1364]]}, "run_times": ["r²SCAN and HSE06 on the channel's crystal in our DFT code (8 atoms): 40 s on 16 vCPUs (AMD EPYC).", "melt and quench of the insulator on the channel with PET-MAD, 10 runs (218 atoms): 491 to 1,138 s each on 16 vCPUs (AMD EPYC, Intel Xeon).", "r²SCAN relaxation of the stack in our DFT code, 10 runs (218 atoms): 275 to 552 s each on 16 vCPUs (AMD EPYC, Intel Xeon).", "melt, quench and vibrations of the glass with PET-MAD, on its energy's gradient, 6 runs (100 atoms): 3,524 to 3,792 s each on 4 vCPUs (AMD EPYC).", "r²SCAN relaxation of the glass in our DFT code, 6 runs (100 atoms): 214 to 524 s each on 16 vCPUs (AMD EPYC, Intel Xeon).", "levels of the glass in our DFT code, once with HSE06 and twice with dielectric-dependent PBE0, 6 runs (100 atoms): 259 to 1,019 s each on 16 vCPUs (AMD EPYC, Intel Xeon)."]}